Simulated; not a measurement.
{"formula": "NdAlGe2O7", "space_group": "P2_1/c", "property": "band gap", "method": {"name": "HSE06, without phonons or spin–orbit coupling", "program": "our DFT code", "known_error": "In our tests on crystals other than halides to which it gave 4 to 6 eV, HSE06 missed 14 measured band gaps by 0.4 eV on average, nearly always too narrow, and 28 edges of absorption by as much, either way."}, "notes": ["Real 4f levels can lie within the gap, and absorb light below it.", "Coordinates of k are in the reciprocal axes of the conventional cell.", "The remaining notes are on the crystal's structure and ground state.", "Nd is calculated as trivalent, with its 4f electrons held in the core, so their moment and levels are left out. Its PAW file is pslibrary's, regenerated with an added f projector that was set by agreement with VASP."], "values": {"band_gap_eV": 5.37, "gap_type": "indirect", "valence_top_at": "zone-boundary point k = (0.5, 0, 0)", "conduction_bottom_at": "Γ", "least_direct_gap_eV": 5.66, "least_direct_gap_at": "Γ"}, "structure": {"cell": {"a": 7.238, "b": 6.536, "c": 12.754, "beta": 117.55}, "sites": [["Nd", "4e", 0.2363, 0.1473, 0.4741], ["Al", "4e", 0.2133, 0.103, 0.7301], ["Ge", "4e", 0.2093, 0.6571, 0.4508], ["Ge", "4e", 0.3018, 0.59, 0.7197], ["O", "4e", 0.0046, 0.6622, 0.9149], ["O", "4e", 0.1606, 0.6814, 0.1873], ["O", "4e", 0.2023, 0.051, 0.8644], ["O", "4e", 0.2237, 0.1156, 0.277], ["O", "4e", 0.2473, 0.5026, 0.5736], ["O", "4e", 0.407, 0.6763, 0.9761], ["O", "4e", 0.4283, 0.1216, 0.6979]], "relaxed_in": "r²SCAN", "starting_structure": "a calculated one from the Materials Project"}, "ground_state": {"method": "r²SCAN", "program": "our DFT code", "energy_above_hull_meV_per_atom": 0, "band_gap_eV": 4.2, "magnetic_order_without_4f_moments": "none"}, "run_times": {"this_property": ["Our DFT code, HSE06 single point with band energies (44 atoms, 12 k-points, bands at 6 k-points): 6.8 min on 16 vCPUs (AMD EPYC)."]}}